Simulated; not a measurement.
{"defect": "a vacancy of C", "place": "0.8 Å into the 4H-SiC from interface 2, the C face, (000-1), of 4H-SiC under nitrided SiO₂", "stack": "nitrided SiO₂ on the polar faces of 4H-SiC", "series": ["the C vacancy in a stack of nitrided SiO₂ on the polar faces of 4H-SiC, by its depth at interface 2, the C face, (000-1), of 4H-SiC under nitrided SiO₂"], "model": "The clean cell has 283 atoms and is 11.1 × 11.1 Å in the plane. It repeats 15 Å of 4H-SiC and 12 Å of amorphous SiO₂, with no vacuum. In the plane the 4H-SiC has r²SCAN's lattice constant (a = 3.078 Å). The film is one small, fully bonded network of about 2.3 g/cm³, which stands in for the glass. It has five N atoms near interface 1, but its band edges and permittivity are taken as the pure oxide's. Interface 1 has six Si–O and five Si–N bonds to the film, with one C adatom on three Si. Interface 2 has three C–Si and three C–O bonds to the film, with eight threefold N atoms in place of C. The cell is one of 48 networks that were annealed by switching bonds under a model of springs, with three H atoms on chosen sorts of site. The learned potential PET-MAD relaxed the lowest, and r²SCAN chose among eight for a low energy, a clean gap, a small field in the channel and a usual density. The cell was aged until 47 anneals and pushes with PET-MAD proposed nothing that r²SCAN put 0.01 eV lower. r²SCAN then relaxed its atoms and its period. A real interface has many local structures, and this is only one.", "method": "Plane-wave PAW DFT in our DFT code, with waves that fade out about a cutoff of 510 eV and end at 561, the one k-point (¼, ¼, ¼) and 0.01 eV of Gaussian smearing. The meta-GGA r²SCAN and the screened hybrid HSE06 each relaxed all the atoms, at a fixed lattice. The learned potential PET-MAD, which knows no charge, relaxed 82 starts near this site and proposed 29 forms. Rough neutral single points, and then the relaxed states' orbitals, suggested which charges could be stable with the Fermi level between about -1.6 and 4.7 eV on HSE06's scale below. No charge past ±4 was tried, nor past ±2 in a cell that differs from the clean one only by an O atom or an added H. r²SCAN relaxed the likeliest forms, and some that were built by rule, with the charge +4, +3, +2, +1, 0, −1, −2, −3 or −4. In each charge that it held, it also relaxed any new form among the lowest two that another learned potential found from those forms and 32 or more distortions. That search had two rounds, whose starts and forms are counted together, repeats included. The second had more and other distortions, and handed up to twice as many forms to r²SCAN. HSE06 relaxed the lowest of them and further starts, with the charge +2, +1, 0, −1 or −2. Each charge's lowest state was then solved again, in every functional, with a free spin and a search for lower electronic states. A charge counts only if it stays at the defect. Its periodic images are removed by this study's own solution of Komsa and Pasquarello's model, with a Gaussian charge and a fitted dipole between layers of calculated permittivity, lined up at the far atoms. As a check, HSE06 relaxed each state again in a cell of twice the area, without that search. A layer's band edges are calculated apart, in the same functional on a k-mesh, and lined up by the potential at its inner atoms. They are the bulk material's, and lack a thin layer's confinement, though a monolayer's are those of the lone sheet. A crystal's have r²SCAN's shift from spin–orbit coupling, which nothing else has, and a glass's lie in the tails of its bands. No energy has vibrations or temperature.", "known_errors": "Against 10 measured levels of dangling bonds at Si and SiC under SiO₂, HSE06 was 0.58 eV off on average (28% of the gap). That failed our check, as it did no better between like cases than predicting no change. On Si its +1/0 levels were on average 0.31 eV too low (28%), and its 0/−1 levels 0.13 eV too high (12%). On SiC those of a C adatom over a second-layer C, which may not be the measured centre, were 2.01 eV too high (62%). On the hollow site, which was tried afterwards, its +1/0 level was 0.43 eV too low (13%), and its 0/−1 level 0.92 eV too high (28%). Against 46 measured levels of main-group defects in bulk crystals, placed in the middle of such stacks' channels, HSE06 gave a value for 43, and was 0.13 eV off on average (7% of the gap). That missed our marks, but beat predicting no change between like cases. Against 24 measured levels of transition metals placed likewise, HSE06 was 0.18 eV off on average (13% of the gap). That passed our check. Against 9 measured levels in insulators, which are less surely assigned, HSE06 gave a value for 7, and was 0.54 eV off on average (8% of the insulator's calculated gap), mostly too low. That missed our marks, but beat predicting no change between like cases. Against 36 measured valence offsets at insulators, HSE06 was 0.73 eV off on average (36% of their size), mostly too low. That missed our marks, but beat predicting no change between like cases. HSE06's isotropic hyperfine couplings were a median of 22% from 9 measured ones. That missed our marks, but beat predicting no change between like cases. A 4×4 k-mesh moved r²SCAN's formation energies of seven defects by up to 0.03 eV (about 1%) in a stack on Si that is 12 Å wide, and a Si vacancy's by 0.18 eV (about 5%) in one of 11 Å. The search for forms had one round unless the method says two, and it can miss a lower one, above all in a glass. After one round, a harder search put some charge over 0.1 eV lower in r²SCAN in 18 of 70 random defects, by 0.55 eV on average (19% of those formation energies) and up to 1.3. After two, a third round did so in 8 of 50 others, by 0.47 eV on average (23% of those formation energies) and up to 1.0. A state with fewer than two unpaired electrons had our DFT code's light search for lower electronic states, and its standard one lowered none of 180 such states. In 139 defects, VASP's r²SCAN levels on the same structures differed by 0.02 eV on average (0.8% of the first layer's HSE06 gap).", "notes": ["In HSE06's charge +2 a neighbouring O has moved into the vacant site and left its own, which makes another defect. So a level between such a charge and another joins two different defects.", "At a level outside the gap of 4H-SiC, one of the two charges would in time give its carrier to those bands. It stays at the defect here, since this thin cell's gap is wider or its own atoms hold it."], "conventions": "Edges, levels and orbitals count from each functional's own valence edge of 4H-SiC, where that layer comes nearest to the defect. A formation energy has the Fermi level there, and exchanges atoms with graphite. A solid element has its r²SCAN structure, a dense k-mesh, and no spin unless it's Cr, Mn, Fe, Co or Ni. Atoms keep their numbers in the clean stack. The near atoms' places count from the defect's centre, with z across the layers. Each is at its periodic image nearest that, so a bond may cross the cell's edge. An IAO charge is an atom's charge in our DFT code's intrinsic atomic orbitals. A distortion includes any shift of whole layers against each other, which so small a cell can exaggerate.", "the_site_in_the_clean_stack_in_HSE06": {"atoms": [{"atom": "C10", "bonds_angstrom": ["O 1.423", "Si 1.915", "Si 1.936", "Si 1.948"], "bond_angles_degrees": [102.9, 103.9, 107.8, 110.3, 111.6, 120.2], "iao_charge": -0.55}], "distances_between_its_neighbours_angstrom": [2.65, 2.65, 2.93, 3.12, 3.18, 3.19]}, "band_edges_eV": {"HSE06": {"4H-SiC": {"valence": 0.0, "conduction": 3.13}, "amorphous SiO₂": {"valence": -2.28, "conduction": 5.2}}, "HISS": {"4H-SiC": {"valence": 0.0, "conduction": 3.67}, "amorphous SiO₂": {"valence": -2.63, "conduction": 5.92}}, "TASK": {"4H-SiC": {"valence": 0.0, "conduction": 2.96}, "amorphous SiO₂": {"valence": -2.1, "conduction": 6.4}}, "r²SCAN": {"4H-SiC": {"valence": 0.0, "conduction": 2.6}, "amorphous SiO₂": {"valence": -1.85, "conduction": 4.52}}, "G₀W₀ from HSE06, in the bulk crystal, on HSE06's scale, with no like correction to the defect's levels": {"known_error": "G₀W₀'s edges aren't shown to be better than the hybrids'. It has no vertex terms or vibrations, its gap of Si is 1.41 eV, or 26% over the 1.12 measured at room temperature, and a start from r²SCAN made seven crystals' gaps 6 to 15% narrower.", "4H-SiC": {"valence": -0.68, "conduction": 3.01}}}, "lowest held charges as the Fermi level rises through the gap of 4H-SiC": {"HSE06": ["+2", "0"], "HISS": ["+2", "0"], "TASK": ["+2", "0"], "r²SCAN": ["+2", "+1", "0"]}, "charge_transition_levels": [{"charges": "+2/+1", "eV": {"HSE06": 0.96, "HISS": 1.32, "TASK": 0.63, "r²SCAN": 0.41}, "against 4H-SiC": {"in the gap": ["HSE06", "HISS", "TASK", "r²SCAN"]}, "in_HSE06": {"both_charges_can_be_the_lowest": false, "mass_weighted_distortion_angstrom_root_u": 8.8, "note": "The two charges differ in their bonds, so the distortion and any relaxation energy include that rebonding, which may have a barrier.", "from the edges of 4H-SiC, eV": {"over_valence": 0.96, "under_conduction": 2.17}, "from the edges of amorphous SiO₂, eV": {"over_valence": 3.24, "under_conduction": 4.23}, "at the fixed atoms of charge +2": {"vertical_level_eV": 2.8, "relaxation_energy_eV": 1.83}, "at the fixed atoms of charge +1": {"vertical_level_eV": -0.13, "relaxation_energy_eV": 1.1}, "eV in a cell of twice the area": 0.87}}, {"charges": "+2/0", "eV": {"HSE06": 0.86, "HISS": 1.17, "TASK": 0.56, "r²SCAN": 0.43}, "against 4H-SiC": {"in the gap": ["HSE06", "HISS", "TASK", "r²SCAN"]}, "in_HSE06": {"both_charges_can_be_the_lowest": true, "mass_weighted_distortion_angstrom_root_u": 8.8, "note": "The two charges differ in their bonds, so the distortion and any relaxation energy include that rebonding, which may have a barrier.", "from the edges of 4H-SiC, eV": {"over_valence": 0.86, "under_conduction": 2.28}, "from the edges of amorphous SiO₂, eV": {"over_valence": 3.13, "under_conduction": 4.34}}}, {"charges": "+1/0", "eV": {"HSE06": 0.75, "HISS": 1.02, "TASK": 0.5, "r²SCAN": 0.44}, "against 4H-SiC": {"in the gap": ["HSE06", "HISS", "TASK", "r²SCAN"]}, "in_HSE06": {"both_charges_can_be_the_lowest": false, "mass_weighted_distortion_angstrom_root_u": 2.8, "from the edges of 4H-SiC, eV": {"over_valence": 0.75, "under_conduction": 2.38}, "from the edges of amorphous SiO₂, eV": {"over_valence": 3.03, "under_conduction": 4.45}, "at the fixed atoms of charge +1": {"vertical_level_eV": 1.79, "relaxation_energy_eV": 1.04}, "at the fixed atoms of charge 0": {"vertical_level_eV": -0.04}, "eV in a cell of twice the area": 0.71}}, {"charges": "0/−1", "eV": {"HSE06": 3.33, "HISS": 3.75, "TASK": 3.27, "r²SCAN": 2.86}, "against 4H-SiC": {"over the conduction edge": ["HSE06", "HISS", "TASK", "r²SCAN"]}, "in_HSE06": {"both_charges_can_be_the_lowest": true, "mass_weighted_distortion_angstrom_root_u": 2.5, "from the edges of 4H-SiC, eV": {"over_valence": 3.33, "under_conduction": -0.19}, "from the edges of amorphous SiO₂, eV": {"over_valence": 5.6, "under_conduction": 1.87}, "at the fixed atoms of charge 0": {"vertical_level_eV": 3.68, "relaxation_energy_eV": 0.36}, "at the fixed atoms of charge −1": {"vertical_level_eV": 2.61, "relaxation_energy_eV": 0.72}, "eV in a cell of twice the area": 3.31}}, {"charges": "−1/−2", "eV": {"HSE06": 3.42, "HISS": 3.91, "TASK": 3.14, "r²SCAN": 3.0}, "against 4H-SiC": {"over the conduction edge": ["HSE06", "HISS", "TASK", "r²SCAN"]}, "in_HSE06": {"both_charges_can_be_the_lowest": true, "mass_weighted_distortion_angstrom_root_u": 3.3, "note": "The two charges differ in their bonds, so the distortion and any relaxation energy include that rebonding, which may have a barrier.", "from the edges of 4H-SiC, eV": {"over_valence": 3.42, "under_conduction": -0.29}, "from the edges of amorphous SiO₂, eV": {"over_valence": 5.7, "under_conduction": 1.77}, "at the fixed atoms of charge −2": {"vertical_level_eV": 2.53, "relaxation_energy_eV": 0.9}, "eV in a cell of twice the area": 3.42}}], "U = E(q+1) + E(q−1) − 2E(q), in eV, by q": {"+1": {"HSE06": -0.21, "HISS": -0.29, "TASK": -0.14, "r²SCAN": 0.04}, "0": {"HSE06": 2.58, "HISS": 2.72, "TASK": 2.77, "r²SCAN": 2.42}, "−1": {"HSE06": 0.1, "HISS": 0.16, "TASK": -0.12, "r²SCAN": 0.15}}, "charge_states": [{"charge": "+2", "formation_energy_eV": {"HSE06": -1.18, "HISS": -1.6, "r²SCAN": -0.39}, "in_HSE06": {"net_spin_moment_mu_B": 0, "atoms": [{"atom": "O233", "bonds_angstrom": {"Si28": 1.845, "Si26": 1.876, "Si23": 1.999}, "bond_angles_degrees": [113.1, 114.0, 114.7], "iao_charge": -0.8, "iao_charge_in_the_clean_stack": -0.66}, {"atom": "Si28", "bonds_angstrom": {"N14": 1.757, "N15": 1.778, "C43": 1.839, "O233": 1.845}, "bond_angles_degrees": [102.4, 105.7, 109.0, 109.6, 110.3, 118.6], "iao_charge": 1.41, "iao_charge_in_the_clean_stack": 1.26}, {"atom": "Si23", "bonds_angstrom": {"N9": 1.739, "N7": 1.747, "C38": 1.822, "O233": 1.999}, "bond_angles_degrees": [101.3, 108.6, 108.9, 109.2, 112.7, 115.2], "iao_charge": 1.38, "iao_charge_in_the_clean_stack": 1.25}, {"atom": "Si26", "bonds_angstrom": {"N12": 1.77, "C41": 1.85, "O233": 1.876, "C8": 1.905}, "bond_angles_degrees": [102.1, 108.6, 108.7, 109.5, 113.2, 114.0], "iao_charge": 1.26, "iao_charge_in_the_clean_stack": 1.07}, {"atom": "Si192", "bonds_angstrom": {"O230": 1.547, "O283": 1.553, "O242": 1.57}, "bond_angles_degrees": [119.1, 119.3, 121.5], "iao_charge": 1.89, "iao_charge_in_the_clean_stack": 1.82}], "distances_across_the_defect_angstrom": {"O233–Si28": 1.85, "O233–Si26": 1.88, "O233–Si23": 2.0, "Si28–Si26": 3.12, "Si23–Si26": 3.23, "Si28–Si23": 3.24}, "new_bonds_angstrom": {"Si23–O233": 2.0, "Si26–O233": 1.88, "Si28–O233": 1.85}, "broken_bonds_angstrom": {"Si192–O233": 3.52}, "largest_move_of_a_host_atom_angstrom": {"within 5 Å": 1.64, "beyond": 0.2}, "localised_orbitals": [{"eV": 2.54, "spin": "both", "filling": 0.0, "share_on_the_near_atoms": 0.58, "largest_shares": {"O233": 0.09, "Si23": 0.08, "Si26": 0.08, "Si192": 0.07}}], "included_correction_for_periodic_images_eV": 0.41, "near_atoms_angstrom": {"O233": [0.0, 0.1, 0.21], "Si28": [1.71, 0.59, 0.7], "Si23": [-0.51, -1.77, 0.73], "Si26": [-1.31, 1.37, 0.65], "N14": [2.86, -0.67, 0.25], "N9": [0.74, -2.85, 0.21], "N15": [2.01, 2.25, 0.15], "N7": [-2.12, -2.19, 0.22], "C43": [1.62, 0.56, 2.53], "C38": [-0.48, -1.65, 2.55], "C8": [-2.99, 0.76, -0.03], "C41": [-1.35, 1.28, 2.49], "N12": [-0.92, 3.01, 0.14], "Si192": [-0.74, -0.37, -3.2], "O242": [-1.21, 1.09, -2.9], "Si25": [2.44, -2.37, 0.7], "O283": [-1.69, -1.56, -2.91], "O230": [0.7, -0.6, -3.73]}}, "change of HSE06's formation energy in a cell of twice the area, eV": 0.11, "higher_forms_without_the_electronic_search": {"HSE06": [{"eV_higher": 0.23, "net_spin_moment_mu_B": 0, "new_bonds_angstrom": {"Si23–O233": 1.73}}], "r²SCAN": [{"eV_higher": 0.11, "net_spin_moment_mu_B": 0, "new_bonds_angstrom": {"Si23–O233": 1.74}}]}}, {"charge": "+1", "formation_energy_eV": {"HSE06": -0.21, "HISS": -0.28, "r²SCAN": 0.02}, "in_HSE06": {"net_spin_moment_mu_B": 1, "atoms": [{"atom": "O233", "bonds_angstrom": {"Si23": 1.68, "Si192": 1.68}, "bond_angles_degrees": [133.3], "iao_charge": -0.88, "iao_charge_in_the_clean_stack": -0.66}, {"atom": "Si28", "bonds_angstrom": {"N15": 1.755, "N14": 1.763, "C43": 1.842}, "bond_angles_degrees": [105.1, 113.1, 122.6], "iao_charge": 1.16, "iao_charge_in_the_clean_stack": 1.26}, {"atom": "Si23", "bonds_angstrom": {"O233": 1.68, "N7": 1.747, "N9": 1.748, "C38": 1.921}, "bond_angles_degrees": [101.7, 102.9, 102.9, 104.0, 122.4, 125.0], "iao_charge": 1.42, "iao_charge_in_the_clean_stack": 1.25}, {"atom": "Si26", "bonds_angstrom": {"N12": 1.75, "C41": 1.863, "C8": 1.923}, "bond_angles_degrees": [107.1, 112.2, 117.7], "iao_charge": 0.99, "iao_charge_in_the_clean_stack": 1.07}], "distances_across_the_defect_angstrom": {"O233–Si23": 1.68, "O233–Si26": 2.73, "O233–Si28": 2.79, "Si28–Si26": 3.25, "Si23–Si26": 3.46, "Si28–Si23": 3.48}, "new_bonds_angstrom": {"Si23–O233": 1.68}, "largest_move_of_a_host_atom_angstrom": {"within 5 Å": 0.96, "beyond": 0.43}, "hirshfeld_spins": {"Si26": 0.26, "Si28": 0.24, "O233": 0.08, "C43": 0.05}, "hyperfine_couplings_MHz": [{"atom": "Si26", "isotope": "Si-29", "isotropic": -171.5, "principal_values": [-237.1, -139.5, -137.7]}, {"atom": "Si28", "isotope": "Si-29", "isotropic": -153.4, "principal_values": [-213.6, -124.5, -122.1]}, {"atom": "O233", "isotope": "O-17", "isotropic": -102.8, "principal_values": [-126.1, -91.6, -90.5]}, {"atom": "C43", "isotope": "C-13", "isotropic": 22.5, "principal_values": [16.0, 16.2, 35.2]}], "localised_orbitals": [{"eV": -0.01, "spin": "up", "filling": 1.0, "share_on_the_near_atoms": 0.73, "largest_shares": {"Si26": 0.19, "Si28": 0.18, "O233": 0.08, "C43": 0.07}}, {"eV": 1.6, "spin": "down", "filling": 0.0, "share_on_the_near_atoms": 0.78, "largest_shares": {"Si26": 0.22, "Si28": 0.21, "O233": 0.09, "C43": 0.06}}, {"eV": 2.52, "spin": "up", "filling": 0.0, "share_on_the_near_atoms": 0.71, "largest_shares": {"Si28": 0.24, "Si26": 0.2, "O233": 0.05, "N14": 0.04}}, {"eV": 3.06, "spin": "down", "filling": 0.0, "share_on_the_near_atoms": 0.44, "largest_shares": {"Si28": 0.12, "Si26": 0.11, "Si18": 0.03, "O233": 0.03}}], "included_correction_for_periodic_images_eV": 0.09, "near_atoms_angstrom": {"O233": [-0.25, -0.65, -0.65], "Si23": [-0.55, -1.86, 0.48], "Si28": [1.8, 0.7, 0.69], "Si26": [-1.35, 1.51, 0.62], "Si192": [-0.55, -0.52, -2.3], "C38": [-0.48, -1.62, 2.39], "N14": [2.86, -0.64, 0.24], "O242": [-1.13, 0.99, -2.54], "C43": [1.62, 0.58, 2.51], "N9": [0.76, -2.97, 0.18], "C8": [-3.0, 0.77, -0.03], "C41": [-1.35, 1.31, 2.47], "N15": [2.07, 2.34, 0.13], "N7": [-2.22, -2.28, 0.2], "N12": [-0.94, 3.13, 0.13], "O230": [0.76, -0.71, -3.19], "Si25": [2.42, -2.37, 0.66]}}, "change of HSE06's formation energy in a cell of twice the area, eV": 0.02, "higher_forms_without_the_electronic_search": {"r²SCAN": [{"eV_higher": 0.27, "net_spin_moment_mu_B": 1, "new_bonds_angstrom": {"Si23–O233": 2.01, "Si26–O233": 1.84, "Si28–O233": 1.81}, "broken_bonds_angstrom": {"Si192–O233": 3.08}}, {"eV_higher": 0.4, "net_spin_moment_mu_B": 1, "new_bonds_angstrom": {"Si23–O233": 1.96, "Si26–O233": 1.87, "Si28–O233": 1.83}, "broken_bonds_angstrom": {"Si192–O233": 4.06}}]}}, {"charge": "0", "formation_energy_eV": {"HSE06": 0.54, "HISS": 0.74, "r²SCAN": 0.46}, "in_HSE06": {"net_spin_moment_mu_B": 0, "atoms": [{"atom": "O233", "bonds_angstrom": {"Si192": 1.636, "Si23": 1.656}, "bond_angles_degrees": [142.0], "iao_charge": -0.9, "iao_charge_in_the_clean_stack": -0.66}, {"atom": "Si28", "bonds_angstrom": {"N15": 1.786, "N14": 1.869, "C43": 1.877}, "bond_angles_degrees": [98.4, 111.3, 114.4], "iao_charge": 0.98, "iao_charge_in_the_clean_stack": 1.26}, {"atom": "Si23", "bonds_angstrom": {"O233": 1.656, "N9": 1.746, "N7": 1.749, "C38": 1.953}, "bond_angles_degrees": [99.8, 101.0, 101.8, 103.0, 123.9, 130.2], "iao_charge": 1.42, "iao_charge_in_the_clean_stack": 1.25}, {"atom": "Si26", "bonds_angstrom": {"N12": 1.788, "C41": 1.902, "C8": 2.022}, "bond_angles_degrees": [100.1, 109.4, 110.0], "iao_charge": 0.81, "iao_charge_in_the_clean_stack": 1.07}], "distances_across_the_defect_angstrom": {"O233–Si23": 1.66, "Si28–Si26": 2.77, "O233–Si26": 2.79, "O233–Si28": 2.84, "Si23–Si26": 3.36, "Si28–Si23": 3.4}, "new_bonds_angstrom": {"Si23–O233": 1.66}, "largest_move_of_a_host_atom_angstrom": {"within 5 Å": 0.95, "beyond": 0.4}, "localised_orbitals": [{"eV": 0.07, "spin": "both", "filling": 1.0, "share_on_the_near_atoms": 0.64, "largest_shares": {"Si28": 0.15, "Si26": 0.15, "C43": 0.08, "O233": 0.05}}, {"eV": 3.51, "spin": "both", "filling": 0.0, "share_on_the_near_atoms": 0.42, "largest_shares": {"Si28": 0.12, "Si26": 0.07, "Si18": 0.04, "N14": 0.03}}], "included_correction_for_periodic_images_eV": 0.0, "near_atoms_angstrom": {"O233": [-0.27, -0.82, -0.81], "Si28": [1.57, 0.75, 0.68], "Si26": [-1.11, 1.43, 0.61], "Si23": [-0.56, -1.88, 0.43], "Si192": [-0.58, -0.58, -2.4], "N14": [2.78, -0.61, 0.25], "C38": [-0.48, -1.61, 2.37], "O242": [-1.12, 0.95, -2.62], "C8": [-2.91, 0.76, 0.0], "C43": [1.64, 0.6, 2.55], "N9": [0.77, -2.99, 0.2], "C41": [-1.34, 1.32, 2.5], "N15": [2.08, 2.38, 0.14], "N7": [-2.24, -2.3, 0.2], "N12": [-0.9, 3.14, 0.14], "Si25": [2.41, -2.34, 0.66], "O230": [0.73, -0.75, -3.31]}}, "change of HSE06's formation energy in a cell of twice the area, eV": -0.02, "higher_forms_without_the_electronic_search": {"HSE06": [{"eV_higher": 0.21, "net_spin_moment_mu_B": 0, "new_bonds_angstrom": {"Si23–Si192": 2.55, "Si26–O233": 1.68, "Si28–O233": 1.66}, "broken_bonds_angstrom": {"Si192–O233": 2.78}}], "r²SCAN": [{"eV_higher": 0.16, "net_spin_moment_mu_B": 0, "new_bonds_angstrom": {"Si23–Si192": 2.53, "Si26–O233": 1.68, "Si28–O233": 1.66}, "broken_bonds_angstrom": {"Si192–O233": 2.77}}]}}, {"charge": "−1", "formation_energy_eV": {"HSE06": 3.86, "HISS": 4.49, "r²SCAN": 3.32}, "in_HSE06": {"net_spin_moment_mu_B": 1, "atoms": [{"atom": "O233", "bonds_angstrom": {"Si192": 1.604, "Si23": 1.663}, "bond_angles_degrees": [151.8], "iao_charge": -0.91, "iao_charge_in_the_clean_stack": -0.66}, {"atom": "Si28", "bonds_angstrom": {"N15": 1.862, "C43": 1.896, "N14": 1.904}, "bond_angles_degrees": [100.1, 105.6, 110.4], "iao_charge": 0.8, "iao_charge_in_the_clean_stack": 1.26}, {"atom": "Si23", "bonds_angstrom": {"O233": 1.663, "N9": 1.755, "N7": 1.793, "C38": 1.988}, "bond_angles_degrees": [97.5, 98.3, 100.9, 101.7, 119.8, 141.0], "iao_charge": 1.35, "iao_charge_in_the_clean_stack": 1.25}, {"atom": "Si26", "bonds_angstrom": {"N12": 1.804, "C41": 1.927, "C8": 2.019}, "bond_angles_degrees": [99.6, 109.3, 110.0], "iao_charge": 0.68, "iao_charge_in_the_clean_stack": 1.07}], "distances_across_the_defect_angstrom": {"O233–Si23": 1.66, "Si28–Si26": 2.8, "O233–Si28": 2.87, "O233–Si26": 2.91, "Si28–Si23": 3.13, "Si23–Si26": 3.31}, "new_bonds_angstrom": {"Si23–O233": 1.66}, "largest_move_of_a_host_atom_angstrom": {"within 5 Å": 0.93, "beyond": 0.31}, "hirshfeld_spins": {"Si28": 0.24, "Si26": 0.14, "Si23": 0.09, "N14": 0.06}, "hyperfine_couplings_MHz": [{"atom": "Si28", "isotope": "Si-29", "isotropic": -452.9, "principal_values": [-504.1, -432.1, -422.3]}, {"atom": "Si26", "isotope": "Si-29", "isotropic": -376.4, "principal_values": [-411.9, -360.3, -356.9]}, {"atom": "N14", "isotope": "N-14", "isotropic": 54.4, "principal_values": [52.2, 52.9, 58.0]}, {"atom": "O233", "isotope": "O-17", "isotropic": -35.7, "principal_values": [-45.2, -31.3, -30.6]}], "localised_orbitals": [{"eV": 0.54, "spin": "up", "filling": 1.0, "share_on_the_near_atoms": 0.68, "largest_shares": {"Si28": 0.15, "Si26": 0.14, "C43": 0.09, "O233": 0.05}}, {"eV": 0.79, "spin": "down", "filling": 1.0, "share_on_the_near_atoms": 0.75, "largest_shares": {"Si26": 0.19, "Si28": 0.19, "C43": 0.08, "O233": 0.06}}, {"eV": 2.88, "spin": "up", "filling": 1.0, "share_on_the_near_atoms": 0.76, "largest_shares": {"Si28": 0.22, "Si26": 0.15, "Si23": 0.07, "N14": 0.06}}], "included_correction_for_periodic_images_eV": 0.08, "near_atoms_angstrom": {"O233": [-0.32, -0.86, -0.96], "Si28": [1.54, 0.6, 0.67], "Si23": [-0.47, -1.78, 0.42], "Si26": [-1.12, 1.45, 0.61], "Si192": [-0.63, -0.57, -2.5], "C38": [-0.48, -1.61, 2.4], "N14": [2.91, -0.66, 0.26], "C8": [-2.93, 0.78, 0.01], "N9": [0.81, -2.97, 0.2], "N15": [2.05, 2.31, 0.15], "C43": [1.65, 0.59, 2.57], "O242": [-1.16, 0.96, -2.73], "C41": [-1.35, 1.33, 2.52], "N7": [-2.18, -2.27, 0.22], "N12": [-0.93, 3.18, 0.15], "Si25": [2.44, -2.33, 0.68], "O230": [0.67, -0.73, -3.45]}}, "change of HSE06's formation energy in a cell of twice the area, eV": -0.04, "higher_forms_without_the_electronic_search": {"r²SCAN": [{"eV_higher": 0.65, "net_spin_moment_mu_B": 1, "new_bonds_angstrom": {"C8–Si23": 1.99, "Si21–O275": 1.64, "Si23–O233": 1.74, "Si26–Si28": 2.53}, "broken_bonds_angstrom": {"C8–Si21": 3.38, "C8–O275": 2.64}}]}}, {"charge": "−2", "formation_energy_eV": {"HSE06": 7.29, "HISS": 8.39, "r²SCAN": 6.32}, "in_HSE06": {"net_spin_moment_mu_B": 0, "atoms": [{"atom": "O233", "bonds_angstrom": {"Si192": 1.574, "Si23": 1.706}, "bond_angles_degrees": [164.1], "iao_charge": -0.93, "iao_charge_in_the_clean_stack": -0.66}, {"atom": "Si28", "bonds_angstrom": {"C43": 1.902, "N14": 1.918, "N15": 2.011, "Si23": 2.604}, "bond_angles_degrees": [93.1, 99.3, 101.1, 103.1, 103.5, 148.8], "iao_charge": 0.77, "iao_charge_in_the_clean_stack": 1.26}, {"atom": "Si23", "bonds_angstrom": {"O233": 1.706, "N9": 1.78, "N7": 1.972, "C38": 2.092, "Si28": 2.604}, "iao_charge": 1.11, "iao_charge_in_the_clean_stack": 1.25}, {"atom": "Si26", "bonds_angstrom": {"N12": 1.809, "C41": 1.95, "C8": 2.014}, "bond_angles_degrees": [99.1, 109.4, 109.7], "iao_charge": 0.58, "iao_charge_in_the_clean_stack": 1.07}], "distances_across_the_defect_angstrom": {"O233–Si23": 1.71, "Si28–Si23": 2.6, "Si28–Si26": 2.78, "O233–Si28": 2.84, "O233–Si26": 3.1, "Si23–Si26": 3.18}, "new_bonds_angstrom": {"Si23–Si28": 2.6, "Si23–O233": 1.71}, "largest_move_of_a_host_atom_angstrom": {"within 5 Å": 0.86, "beyond": 0.29}, "localised_orbitals": [{"eV": 1.0, "spin": "both", "filling": 1.0, "share_on_the_near_atoms": 0.67, "largest_shares": {"Si28": 0.1, "C38": 0.1, "N7": 0.09, "Si26": 0.08}}, {"eV": 2.78, "spin": "both", "filling": 1.0, "share_on_the_near_atoms": 0.79, "largest_shares": {"Si26": 0.19, "Si28": 0.16, "Si23": 0.13, "C38": 0.06}}], "included_correction_for_periodic_images_eV": 0.33, "near_atoms_angstrom": {"O233": [-0.25, -0.93, -1.16], "Si28": [1.44, 0.4, 0.69], "Si23": [-0.22, -1.58, 0.42], "Si26": [-1.13, 1.46, 0.6], "Si192": [-0.64, -0.56, -2.63], "N15": [2.02, 2.25, 0.14], "C38": [-0.47, -1.64, 2.5], "C8": [-2.93, 0.8, 0.02], "N7": [-2.09, -2.19, 0.24], "N14": [2.96, -0.68, 0.26], "C43": [1.63, 0.56, 2.58], "N9": [0.86, -2.98, 0.2], "C41": [-1.36, 1.32, 2.54], "O242": [-1.18, 0.98, -2.82], "N12": [-0.94, 3.2, 0.15], "Si25": [2.46, -2.34, 0.69], "O230": [0.61, -0.66, -3.67]}}, "change of HSE06's formation energy in a cell of twice the area, eV": -0.05, "higher_forms_without_the_electronic_search": {"HSE06": [{"eV_higher": 0.28, "net_spin_moment_mu_B": 0, "new_bonds_angstrom": {"C8–Si23": 1.91, "Si21–O275": 1.64, "Si23–O233": 1.74, "Si26–Si28": 2.55}, "broken_bonds_angstrom": {"C8–Si21": 3.43, "C8–O275": 2.63}}], "r²SCAN": [{"eV_higher": 0.12, "net_spin_moment_mu_B": 0, "new_bonds_angstrom": {"C8–Si23": 1.91, "Si21–O275": 1.64, "Si23–O233": 1.74, "Si26–Si28": 2.55}, "broken_bonds_angstrom": {"C8–Si21": 3.44, "C8–O275": 2.62, "Si23–C38": 2.32}}, {"eV_higher": 0.18, "net_spin_moment_mu_B": 0, "new_bonds_angstrom": {"Si23–Si26": 2.42, "Si26–Si28": 2.49, "Si26–O233": 1.73}, "broken_bonds_angstrom": {"N12–Si26": 2.55}}, {"eV_higher": 0.31, "net_spin_moment_mu_B": 0, "new_bonds_angstrom": {"Si23–Si26": 2.45, "Si23–O233": 1.76, "Si26–Si28": 2.64}, "broken_bonds_angstrom": {"N12–Si26": 2.39}}]}}], "to_add_to_HSE06's_formation_energies_eV": {"with C from 4H-SiC that is in equilibrium with the element Si": -0.55}, "charges_tried_and_not_held": {"r²SCAN": {"+4": "a hole lay in the stack's own filled states, wholly or in part", "+3": "a hole lay in the stack's own filled states, wholly or in part", "−3": "an electron lay in the stack's own empty states, wholly or in part", "−4": "an electron lay in the stack's own empty states, wholly or in part"}}, "agreement_of_the_functionals": {"formation_energies_of_one_sign": "4 of 5"}, "run_times": ["r²SCAN relaxation in our DFT code, 14 runs (282 to 283 atoms): 42 to 556 s each on 16 vCPUs (AMD EPYC, Intel Xeon, Intel Xeon 6975P-C, Intel Xeon Platinum 8488C).", "search of the defect's forms with the learned potential PET-MAD, 2 runs (282 atoms): 692 to 903 s each on 16 vCPUs (Intel Xeon).", "r²SCAN single point with a search for lower states in our DFT code (283 atoms): 96 s on 16 vCPUs (AMD EPYC).", "r²SCAN rough single points on the proposed forms in our DFT code, 7 runs (282 atoms): 75 to 175 s each on 16 vCPUs (AMD EPYC, AMD EPYC 9755, Intel Xeon 6975P-C, Intel Xeon Platinum 8175M, Intel Xeon Platinum 8375C).", "r²SCAN relaxation in our DFT code, 29 runs (282 to 283 atoms): 11 to 28 s each on one H100.", "relaxations with a learned potential, and not DFT, 10 runs (282 atoms): 6 to 9 s each on one shared H100.", "r²SCAN single point with a search for lower states in our DFT code, 5 runs (282 atoms): 11 to 16 s each on one H100.", "HSE06 relaxation in our DFT code (283 atoms): 272 s on 16 vCPUs (AMD EPYC).", "HSE06 single point with a search for lower states in our DFT code, 13 runs (282 to 283 atoms): 31 to 54 s each on one H100.", "HSE06 relaxation in our DFT code, 13 runs (282 to 565 atoms): 16 to 79 s each on one H100.", "HISS single point with a search for lower states in our DFT code, 5 runs (282 atoms): 45 to 53 s each on one H100.", "HISS single point with a search for lower states in our DFT code (283 atoms): 56 s on one H200.", "TASK single point with a search for lower states in our DFT code, 5 runs (282 atoms): 11 to 22 s each on one H100.", "TASK single point with a search for lower states in our DFT code (283 atoms): 86 s on 16 vCPUs (AMD EPYC).", "HSE06 relaxation in our DFT code (566 atoms): 36 s on one H200."]}